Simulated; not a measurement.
{"formula": "Mg3ZnS4", "space_group": "P-43m", "property": "point defect", "of": {"defect": "Zn on S's site"}, "method": {"name": "HSE06 supercell at one k-point, with the atoms held where r²SCAN left them after a search in PBEsol, and corrected for its size", "program": "VASP 6.6.1, with our DFT code for the band gap and the permittivities, and pydefect 0.10.1 for the correction"}, "notes": ["The remaining notes are on the crystal's structure and ground state.", "The gap in r²SCAN is typically 20 to 30% too narrow, by our tests."], "caution": "Some of these results are doubtful; see the notes after them.", "values": {"host_band_gap_eV": 4.1, "stable_charges": [4, 2, 1, 0, -1], "further_charges_may_be_stable": true, "transition_levels": [{"charges": "+4/+2", "above_valence_band_eV": 0.67, "below_conduction_band_eV": 3.43}, {"charges": "+2/+1", "above_valence_band_eV": 2.48, "below_conduction_band_eV": 1.62}, {"charges": "+1/0", "above_valence_band_eV": 2.77, "below_conduction_band_eV": 1.33}, {"charges": "0/-1", "above_valence_band_eV": 3.84, "below_conduction_band_eV": 0.26}]}, "structure": {"cell": {"a": 5.594}, "sites": [["Mg", "3c", 0, 0.5, 0.5], ["Zn", "1a", 0, 0, 0], ["S", "4e", 0.2437, 0.2437, 0.2437]], "relaxed_in": "r²SCAN", "starting_structure": "a calculated one from the Alexandria database"}, "ground_state": {"method": "r²SCAN", "program": "our DFT code", "energy_above_hull_meV_per_atom": 35, "magnetic_order": "none"}, "notes_on_the_results": {"notes": ["Charges from +4 to −4 were calculated, in a supercell of 48 atoms whose images lie 9.7 Å apart. There, at one mean-value k-point, away from Γ, VASP relaxed 32 defect structures with PBEsol, and then, with r²SCAN, the best at each charge that the defect held. A relaxation stops, often at its first step in the second functional, once it is predicted to gain under 4 meV more in the first or 8 meV in the second, and that gain is counted. One that runs out of steps may have up to 50 meV left. The size correction (after Kumagai and Oba) uses a static permittivity of 6.8.", "VASP then ran HSE06 on seven of the defect's structures and on the perfect cell, with the atoms held. Those are the states that were stable in r²SCAN or might become so, and the hybrid hasn't tested any other charge. The valence-band top is the perfect cell's highest level, moved by r²SCAN's step from its k-point to the true top, and the gap of 4.1 eV is HSE06's by our DFT code.", "As the Fermi level rises through the gap, the defect's charge goes from +4 to +2, then +1, then 0, then −1. (+4/+2) lies 0.67 eV above the valence-band top and 3.43 eV below the conduction-band bottom. It takes more than one electron at once, but there the charge +3 lies 0.03 eV higher, so near that a negative U isn't shown. (+2/+1) lies 2.48 eV above the valence-band top and 1.62 eV below the conduction-band bottom. (+1/0) lies 2.77 eV above the valence-band top and 1.33 eV below the conduction-band bottom. (0/−1) lies 3.84 eV above the valence-band top and 0.26 eV below the conduction-band bottom.", "Counting from the valence-band top, the study from r²SCAN's energies, in the same gap, has (+4/+2) at 0.63 eV; (+2/+1) at 2.39 eV; (+1/0) at 2.75 eV; (0/−1) at 3.77 eV.", "At a charge of −1, with one unpaired electron and 39% of the atoms' spin on one Zn, it has 1 Zn at 2.31 Å and 3 Mg at 2.51 to 2.66 Å, where S had 1 Zn at 2.36 Å and 3 Mg at 2.44 Å, and lies 0.6 Å off the site, and one Zn atom has moved 0.8 Å off its site. At a charge of 0, it has 1 Zn at 2.33 Å and 3 Mg at 2.63 to 2.76 Å, where S had 1 Zn at 2.36 Å and 3 Mg at 2.44 Å, and lies 0.5 Å off the site, and one Zn atom has moved 0.9 Å off its site. At a charge of +1, with one unpaired electron and 62% of the atoms' spin on two Zn, it has 1 Zn at 2.44 Å and 3 Mg at 2.83 to 2.96 Å, where S had 1 Zn at 2.36 Å and 3 Mg at 2.44 Å, and lies 0.4 Å off the site. At a charge of +2, it has 3 S at 2.58 Å and 3 Mg at 2.70 Å, where S had 1 Zn at 2.36 Å and 3 Mg at 2.44 Å (of which 1 Zn is now 5.08 Å away), and lies 2.1 Å off the site. At a charge of +4, it has 3 S at 2.25 Å, where S had 1 Zn at 2.36 Å and 3 Mg at 2.44 Å (of which 3 Mg are now 3.43 to 3.47 Å away and 1 Zn is now 5.83 Å away), and lies 2.9 Å off the site, and 3 Mg atoms have moved 0.6 to 0.8 Å away from the defect's site.", "At a charge of −4 at least one starting structure didn't settle, or rearranged the whole cell, and is left out.", "At a charge of +2 and +4 it has moved so far that it is really an interstitial beside a vacancy. Only the nearest neighbours are listed, so longer bonds may be left out.", "HSE06 often makes so wide a gap too narrow, by a few tenths of an eV or, in the widest, by over 2 eV, so levels may lie further from one edge or both than is given, and one just inside the true gap may be missed."], "on_the_method": {"known_error": "This sort of defect wasn't checked systematically, but donors' levels deeper than 0.1 eV were 0.3 eV from measured ones on average, and anion vacancies' 0.5 eV."}}, "run_times": {"this_property": ["Our DFT code, r²SCAN single point (8 atoms, 54 k-points): 2 s on 4 vCPUs (AMD EPYC 9R45).", "Our DFT code, HSE06 single point (8 atoms, 32 k-points): 11 s on 16 vCPUs (AMD EPYC).", "Our DFT code, r²SCAN single point with band energies (8 atoms, 108 k-points, bands at 4 k-points): 6 s on 4 vCPUs (AMD EPYC).", "Our DFT code, r²SCAN DFPT Γ-point phonons, permittivity and Born charges with their ground state (8 atoms, 54 k-points, further k-points of its own for the field's response): 38 s on 4 vCPUs (AMD EPYC).", "pydefect, finite-size charge corrections, 42 runs: 2 to 3 s each on 4 vCPUs (AMD EPYC), summing to 1.8 min.", "Its runs, timed or not, include those on the perfect crystal, and the semilocal search for the defect's structures."]}}